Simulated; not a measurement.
{"formula": "VCr2Ir3", "space_group": "Cmmm", "property": "Bader charges", "method": {"name": "r²SCAN, with Bader's analysis of the density", "program": "our DFT code", "known_error": "In our tests on over 100 crystals, our DFT code's and VASP's mean charges of an element differed by 0.01 e in the median, and by about 0.3 e at most, in perchlorates, where our DFT code's match a calculation with all the electrons."}, "notes": ["A Bader charge is not an oxidation state: in a salt it's usually smaller, and in an alloy it also counts how the atoms share the space.", "Our own script averages the atoms' charges, and gives any maximum of the density on a bond between two like atoms of a non-metal or metalloid to those atoms.", "Electrons between the atoms, as in an electride, count as an atom's unless the density has a maximum there.", "The values leave out spin–orbit coupling.", "The remaining notes are on the crystal's structure and ground state.", "r²SCAN puts the magnetic metals Cr, Fe and Co too low in energy beside many of their compounds, so one that has been made can seem unstable, most of all where that element is among its competing phases.", "r²SCAN can give a metal moments that are too large, or that the real one lacks, and can choose the wrong order.", "r²SCAN's large moments on Cr made several metals' volumes over 5% too large in our tests."], "structure": {"cell": {"a": 3.857, "b": 11.683, "c": 3.619}, "sites": [["V", "2a", 0, 0, 0], ["Cr", "4i", 0, 0.3316, 0], ["Ir", "2c", 0.5, 0, 0.5], ["Ir", "4j", 0, 0.1656, 0.5]], "relaxed_in": "r²SCAN", "starting_structure": "a calculated one from the Alexandria database"}, "values": {"mean_charges_e": {"V": 1.28, "Cr": 0.94, "Ir": -1.06}, "mean_basin_volumes_Å3": {"V": 8.9, "Cr": 9.4, "Ir": 17.9}}, "ground_state": {"method": "r²SCAN", "program": "our DFT code", "energy_above_hull_meV_per_atom": 1, "magnetic_order": "antiferromagnetic"}, "run_times": {"this_property": ["Our DFT code, r²SCAN single point with Bader charges (6 atoms, 1,080 k-points, spin-polarised): 2.6 min on 4 vCPUs (AMD EPYC)."]}}